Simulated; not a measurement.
{"material": "amorphous Nb₀.₇Y₀.₃O₁.₃₄N₀.₅₇ on Si", "family": "amorphous insulators on silicon, germanium and other cubic channels", "design": {"channel": "Si", "host": "Nb", "guest": "Y", "share": 0.3, "nitrogen": 0.3}, "what": "one periodic stack of amorphous Nb₀.₇Y₀.₃O₁.₃₄N₀.₅₇ and Si(001), with two interfaces", "formula": "Nb28Y12N28O62Si88", "method": "A stack is periodic, with two abrupt interfaces on Si(001), and has no native oxide, interlayer, hydrogen or fixed charge. The insulator has just enough extra anions to take the electrons of the faces' cut bonds. The insulator was melted and quenched between the faces by the learned potential PET-MAD, with every mass set to 25 u, under restraints that keep the channel whole, its back bonds free of anions, the anions apart and the film unpolarised. Then r²SCAN relaxed it for up to about eight steps at one k-point, with the channel's inner planes held, and lined up the two sides by the potentials at their atoms. The insulator's edges are medians over 6 cells of the glass alone, which PET-MAD quenched and r²SCAN relaxed. They are from PBE0 with 1/ε∞ of exact exchange, in one snapshot of PET-MAD's zero-point and 300 K vibrations. The channel's edges are HSE06's at r²SCAN's lattice, with the valence edge raised as spin–orbit coupling raises r²SCAN's. The code is our DFT code, but for the channel's lattice and spin–orbit shift and the glass's ε∞, which are VASP's.", "check_against_measurements": {"summary": "This method failed its check, against internal photoemission from one group on 12 channels and photoemission from seven groups on silicon. Between channels, a change in the insulator's conduction edge over the channel's valence edge was 0.68 eV off (root mean square), where 0.5 was allowed and predicting no change gives 0.70. A change of insulator was 0.69 eV off for electrons, against 0.64, and 0.87 for holes, against 0.92. Without silica, both were about twice as far off as predicting no change. Against internal photoemission, the conduction edges of insulators other than silica lay 0.5 eV too low on silicon, on average, and 0.5 eV too high on germanium. Barriers for holes were 0.7 eV too high on average, and Al₂O₃'s and HfO₂'s on silicon 0.9 to 2.3 eV too high. Nine of the alloy channels weren't compared, SiGe among them. The channel's gap, which the barrier for electrons subtracts, is unchecked, as are the density, the permittivity and the bonds.", "properties": {}}, "caveats": ["The potential feels no long-range field, and it sets where the ions near the interface end up, and so the interface's dipole. Melting eight pairs again in r²SCAN moved their mean barriers by up to 0.7 eV, and the standard errors leave that out.", "A stack has a gap if r²SCAN gives it over 0.3 eV at its one k-point. The others are averaged in, and the mean is unsound if they are the majority.", "By our own rule, a cell is partly crystallised if its cations' strongest Bragg peak is over half a perfect crystal's. Glassy ones have 0.15 to 0.4 of it, and some lie between.", "The hybrid's gaps of these glasses can miss those of real films by about 2 eV either way. Silica's is 9.9 eV against a measured 8.9 (Afanas'ev and Stesmans, 2000)."], "this_stack": {"electron_barrier_ev": -0.091, "hole_barrier_ev": 2.649, "r2scan_gap_at_one_k_point_ev": 0.37}, "mean_of_all_stacks": {"electron_barrier_ev": null, "hole_barrier_ev": null, "percent_with_a_gap": 40.0}, "partly_crystallised": false, "strongest_bragg_peak_of_the_cations": 0.26, "mean_atom_of_the_channel_faces": {"bonds_to_insulator_anions": 2.0, "bonds_to_insulator_cations": 0.0, "bonds_along_the_face": 0.0, "share_with_under_four_bonds": 0.0}, "largest_force_left_ev_angstrom": 0.564, "quench_ps": 13.8, "structure_from_learned_potential": {"lattice_angstrom": [[10.88, 0.0, 0.0], [0.0, 10.88, 0.0], [0.0, 0.0, 31.13]], "sites_fractional": [["Si", 0.9654, 0.9786, 0.4404], ["Si", 0.2614, 0.2722, 0.4364], ["Si", 0.9978, 0.5125, 0.4344], ["Si", 0.2021, 0.7123, 0.4405], ["Si", 0.5124, 0.0209, 0.4334], ["Si", 0.7221, 0.2213, 0.4453], ["Si", 0.4631, 0.4811, 0.4393], ["Si", 0.7543, 0.7732, 0.4393], ["Si", 0.1194, 0.3774, 0.3924], ["Si", 0.371, 0.1317, 0.3921], ["Si", 0.1145, 0.8722, 0.397], ["Si", 0.3603, 0.6237, 0.3953], ["Si", 0.6211, 0.3741, 0.3999], ["Si", 0.8664, 0.1249, 0.3963], ["Si", 0.6202, 0.8772, 0.392], ["Si", 0.8626, 0.63, 0.3937], ["Si", 0.9952, 0.2471, 0.3511], ["Si", 0.2461, 0.9965, 0.3518], ["Si", 0.9961, 0.7492, 0.3501], ["Si", 0.2461, 0.4987, 0.3487], ["Si", 0.502, 0.2532, 0.3503], ["Si", 0.749, 0.0003, 0.3494], ["Si", 0.4935, 0.7471, 0.3512], ["Si", 0.7441, 0.4963, 0.3519], ["Si", 0.125, 0.125, 0.3058], ["Si", 0.375, 0.375, 0.3058], ["Si", 0.125, 0.625, 0.3058], ["Si", 0.375, 0.875, 0.3058], ["Si", 0.625, 0.125, 0.3058], ["Si", 0.875, 0.375, 0.3058], ["Si", 0.625, 0.625, 0.3058], ["Si", 0.875, 0.875, 0.3058], ["Si", 0.0, 0.0, 0.2621], ["Si", 0.25, 0.25, 0.2621], ["Si", 0.0, 0.5, 0.2621], ["Si", 0.25, 0.75, 0.2621], ["Si", 0.5, 0.0, 0.2621], ["Si", 0.75, 0.25, 0.2621], ["Si", 0.5, 0.5, 0.2621], ["Si", 0.75, 0.75, 0.2621], ["Si", 0.125, 0.375, 0.2184], ["Si", 0.375, 0.125, 0.2184], ["Si", 0.125, 0.875, 0.2184], ["Si", 0.375, 0.625, 0.2184], ["Si", 0.625, 0.375, 0.2184], ["Si", 0.875, 0.125, 0.2184], ["Si", 0.625, 0.875, 0.2184], ["Si", 0.875, 0.625, 0.2184], ["Si", 0.0, 0.25, 0.1747], ["Si", 0.25, 0.0, 0.1747], ["Si", 0.0, 0.75, 0.1747], ["Si", 0.25, 0.5, 0.1747], ["Si", 0.5, 0.25, 0.1747], ["Si", 0.75, 0.0, 0.1747], ["Si", 0.5, 0.75, 0.1747], ["Si", 0.75, 0.5, 0.1747], ["Si", 0.125, 0.125, 0.1311], ["Si", 0.375, 0.375, 0.1311], ["Si", 0.125, 0.625, 0.1311], ["Si", 0.375, 0.875, 0.1311], ["Si", 0.625, 0.125, 0.1311], ["Si", 0.875, 0.375, 0.1311], ["Si", 0.625, 0.625, 0.1311], ["Si", 0.875, 0.875, 0.1311], ["Si", 0.0089, 0.992, 0.0879], ["Si", 0.2506, 0.2495, 0.0851], ["Si", 0.0009, 0.4973, 0.0856], ["Si", 0.2517, 0.7469, 0.0849], ["Si", 0.5, 0.0012, 0.0856], ["Si", 0.749, 0.2522, 0.0879], ["Si", 0.4939, 0.5078, 0.088], ["Si", 0.7481, 0.7507, 0.0889], ["Si", 0.1253, 0.374, 0.0389], ["Si", 0.3787, 0.1258, 0.0397], ["Si", 0.1266, 0.8644, 0.0393], ["Si", 0.3751, 0.6257, 0.0383], ["Si", 0.6222, 0.3857, 0.0474], ["Si", 0.8837, 0.1242, 0.0493], ["Si", 0.6308, 0.8763, 0.0436], ["Si", 0.8656, 0.6218, 0.0456], ["Si", 0.0182, 0.2139, 0.9996], ["Si", 0.2315, 0.0164, 0.9979], ["Si", 0.9669, 0.7553, 0.9994], ["Si", 0.2717, 0.4764, 0.9927], ["Si", 0.4885, 0.284, 0.0017], ["Si", 0.7854, 0.9846, 0.0052], ["Si", 0.5296, 0.7352, 0.9986], ["Si", 0.7262, 0.5172, 0.9989], ["O", 0.7847, 0.2843, 0.7122], ["O", 0.2439, 0.2863, 0.5605], ["N", 0.7813, 0.3769, 0.5747], ["O", 0.314, 0.7477, 0.727], ["O", 0.1471, 0.0552, 0.6173], ["O", 0.8593, 0.8746, 0.4507], ["Nb", 0.6808, 0.4972, 0.6222], ["O", 0.913, 0.4396, 0.4698], ["N", 0.2805, 0.2917, 0.7135], ["O", 0.7781, 0.7683, 0.9131], ["Nb", 0.9388, 0.8799, 0.6766], ["N", 0.4305, 0.5715, 0.8107], ["N", 0.7663, 0.8997, 0.6734], ["O", 0.4976, 0.5532, 0.4844], ["O", 0.7316, 0.2107, 0.888], ["O", 0.4639, 0.5875, 0.8948], ["N", 0.4354, 0.9405, 0.4717], ["O", 0.7939, 0.4338, 0.961], ["O", 0.6956, 0.9981, 0.8249], ["Nb", 0.8992, 0.2828, 0.6181], ["N", 0.9163, 0.734, 0.5313], ["N", 0.6294, 0.6257, 0.9757], ["O", 0.1943, 0.2099, 0.4756], ["O", 0.5628, 0.7064, 0.7461], ["Nb", 0.6146, 0.681, 0.9126], ["O", 0.6891, 0.555, 0.8761], ["N", 0.0765, 0.9522, 0.7919], ["Nb", 0.9452, 0.7373, 0.8852], ["O", 0.2065, 0.5103, 0.9471], ["Nb", 0.3994, 0.3808, 0.6708], ["O", 0.9639, 0.2343, 0.5579], ["Nb", 0.6562, 0.3787, 0.7436], ["O", 0.5711, 0.8122, 0.8714], ["N", 0.1161, 0.1079, 0.9811], ["Nb", 0.2434, 0.2085, 0.8421], ["O", 0.2247, 0.3992, 0.8203], ["O", 0.9434, 0.7811, 0.7245], ["N", 0.3535, 0.223, 0.6379], ["O", 0.0702, 0.8439, 0.8946], ["O", 0.2877, 0.9659, 0.9507], ["Nb", 0.567, 0.6646, 0.5246], ["O", 0.3765, 0.9323, 0.7898], ["O", 0.6389, 0.3789, 0.8055], ["N", 0.4513, 0.7901, 0.5505], ["O", 0.4986, 0.3388, 0.8741], ["O", 0.011, 0.0341, 0.4844], ["Y", 0.6897, 0.1706, 0.5572], ["N", 0.9548, 0.8732, 0.6097], ["Nb", 0.8881, 0.9564, 0.8188], ["Nb", 0.8292, 0.8547, 0.5658], ["Nb", 0.3805, 0.2019, 0.5734], ["N", 0.493, 0.8493, 0.6665], ["O", 0.0299, 0.4868, 0.7627], ["Nb", 0.8976, 0.3768, 0.5283], ["O", 0.0299, 0.5455, 0.6836], ["N", 0.4963, 0.8084, 0.9501], ["Y", 0.7429, 0.0844, 0.7137], ["N", 0.1774, 0.1847, 0.7849], ["Nb", 0.4191, 0.5932, 0.7517], ["O", 0.5099, 0.0363, 0.8922], ["Nb", 0.3411, 0.8903, 0.5156], ["Nb", 0.1925, 0.1768, 0.6597], ["Nb", 0.0609, 0.6497, 0.5267], ["Nb", 0.4082, 0.9076, 0.9094], ["Y", 0.1175, 0.5097, 0.6225], ["O", 0.3793, 0.3739, 0.9838], ["N", 0.7812, 0.5003, 0.7398], ["Nb", 0.2328, 0.8931, 0.8214], ["O", 0.9798, 0.0433, 0.6928], ["Y", 0.1246, 0.1217, 0.5308], ["O", 0.3653, 0.3735, 0.4523], ["Nb", 0.5069, 0.8852, 0.6038], ["Y", 0.5678, 0.8497, 0.7991], ["Y", 0.5974, 0.1887, 0.8326], ["Y", 0.0836, 0.0566, 0.9102], ["Nb", 0.1337, 0.8685, 0.6018], ["O", 0.1595, 0.9119, 0.5437], ["N", 0.2312, 0.0305, 0.7077], ["O", 0.6144, 0.1164, 0.4558], ["N", 0.237, 0.0338, 0.8605], ["O", 0.3313, 0.0591, 0.5422], ["N", 0.0181, 0.4926, 0.5514], ["O", 0.8834, 0.0804, 0.7678], ["N", 0.5659, 0.3919, 0.6435], ["N", 0.0936, 0.6114, 0.4619], ["O", 0.586, 0.1906, 0.75], ["O", 0.1473, 0.6897, 0.5826], ["Nb", 0.0591, 0.082, 0.7513], ["O", 0.0326, 0.5808, 0.8788], ["O", 0.7941, 0.1563, 0.628], ["O", 0.6689, 0.8179, 0.5889], ["N", 0.4976, 0.4524, 0.7246], ["O", 0.2562, 0.5219, 0.7425], ["O", 0.6886, 0.7314, 0.4849], ["O", 0.9435, 0.2613, 0.955], ["O", 0.3183, 0.7981, 0.871], ["O", 0.7936, 0.0012, 0.5419], ["O", 0.4072, 0.1904, 0.8168], ["O", 0.3195, 0.8888, 0.6183], ["Y", 0.0114, 0.4719, 0.938], ["O", 0.0235, 0.277, 0.7336], ["Nb", 0.5444, 0.4814, 0.8512], ["O", 0.2458, 0.7564, 0.4893], ["Nb", 0.7527, 0.2397, 0.9446], ["N", 0.7521, 0.0729, 0.9612], ["O", 0.6738, 0.641, 0.6609], ["O", 0.8461, 0.4326, 0.6496], ["O", 0.7695, 0.2552, 0.4944], ["N", 0.6205, 0.5714, 0.5682], ["Nb", 0.1679, 0.3687, 0.7609], ["Nb", 0.917, 0.427, 0.7136], ["Nb", 0.6353, 0.7921, 0.694], ["O", 0.1405, 0.2484, 0.8883], ["O", 0.632, 0.9292, 0.7402], ["O", 0.5177, 0.2684, 0.5495], ["N", 0.0661, 0.2968, 0.6425], ["O", 0.5387, 0.0472, 0.5929], ["N", 0.8779, 0.7835, 0.831], ["N", 0.9074, 0.02, 0.8722], ["Nb", 0.2896, 0.8719, 0.6838], ["O", 0.8814, 0.8768, 0.9877], ["N", 0.1352, 0.8109, 0.6668], ["Y", 0.1064, 0.6699, 0.7386], ["O", 0.9807, 0.669, 0.9566], ["Y", 0.248, 0.5944, 0.8581], ["Y", 0.3808, 0.1336, 0.7503], ["Y", 0.7108, 0.9664, 0.8977], ["O", 0.1818, 0.72, 0.8087], ["O", 0.5855, 0.2646, 0.9622], ["O", 0.3066, 0.4992, 0.6452]]}, "structure_after_r2scan": {"lattice_angstrom": [[10.88, 0.0, 0.0], [0.0, 10.88, 0.0], [0.0, 0.0, 31.13]], "sites_fractional": [["Si", 0.9745, 0.9757, 0.4372], ["Si", 0.2593, 0.2777, 0.4367], ["Si", 0.9981, 0.5173, 0.4325], ["Si", 0.2075, 0.7146, 0.4398], ["Si", 0.5112, 0.0222, 0.4323], ["Si", 0.7243, 0.2164, 0.4433], ["Si", 0.4661, 0.4805, 0.4373], ["Si", 0.7615, 0.7763, 0.4368], ["Si", 0.1183, 0.3792, 0.3921], ["Si", 0.3679, 0.1342, 0.3931], ["Si", 0.1201, 0.8703, 0.3954], ["Si", 0.3631, 0.6247, 0.395], ["Si", 0.6238, 0.3726, 0.3998], ["Si", 0.8698, 0.1234, 0.3958], ["Si", 0.6205, 0.8776, 0.392], ["Si", 0.8639, 0.6323, 0.3918], ["Si", 0.9958, 0.2474, 0.3505], ["Si", 0.2482, 0.9975, 0.3511], ["Si", 0.9986, 0.7498, 0.3489], ["Si", 0.2466, 0.4995, 0.3486], ["Si", 0.5011, 0.2528, 0.3504], ["Si", 0.7499, 0.0004, 0.3491], ["Si", 0.4949, 0.7476, 0.3505], ["Si", 0.7446, 0.496, 0.3512], ["Si", 0.125, 0.125, 0.3058], ["Si", 0.375, 0.375, 0.3058], ["Si", 0.125, 0.625, 0.3058], ["Si", 0.375, 0.875, 0.3058], ["Si", 0.625, 0.125, 0.3058], ["Si", 0.875, 0.375, 0.3058], ["Si", 0.625, 0.625, 0.3058], ["Si", 0.875, 0.875, 0.3058], ["Si", 0.0, 0.0, 0.2621], ["Si", 0.25, 0.25, 0.2621], ["Si", 0.0, 0.5, 0.2621], ["Si", 0.25, 0.75, 0.2621], ["Si", 0.5, 0.0, 0.2621], ["Si", 0.75, 0.25, 0.2621], ["Si", 0.5, 0.5, 0.2621], ["Si", 0.75, 0.75, 0.2621], ["Si", 0.125, 0.375, 0.2184], ["Si", 0.375, 0.125, 0.2184], ["Si", 0.125, 0.875, 0.2184], ["Si", 0.375, 0.625, 0.2184], ["Si", 0.625, 0.375, 0.2184], ["Si", 0.875, 0.125, 0.2184], ["Si", 0.625, 0.875, 0.2184], ["Si", 0.875, 0.625, 0.2184], ["Si", 0.0, 0.25, 0.1747], ["Si", 0.25, 0.0, 0.1747], ["Si", 0.0, 0.75, 0.1747], ["Si", 0.25, 0.5, 0.1747], ["Si", 0.5, 0.25, 0.1747], ["Si", 0.75, 0.0, 0.1747], ["Si", 0.5, 0.75, 0.1747], ["Si", 0.75, 0.5, 0.1747], ["Si", 0.125, 0.125, 0.1311], ["Si", 0.375, 0.375, 0.1311], ["Si", 0.125, 0.625, 0.1311], ["Si", 0.375, 0.875, 0.1311], ["Si", 0.625, 0.125, 0.1311], ["Si", 0.875, 0.375, 0.1311], ["Si", 0.625, 0.625, 0.1311], ["Si", 0.875, 0.875, 0.1311], ["Si", 0.0107, 0.9923, 0.0883], ["Si", 0.2546, 0.2473, 0.0848], ["Si", 0.0038, 0.4952, 0.0854], ["Si", 0.253, 0.7458, 0.0852], ["Si", 0.501, 0.0006, 0.0857], ["Si", 0.7521, 0.2503, 0.0878], ["Si", 0.4951, 0.5061, 0.0879], ["Si", 0.7492, 0.7502, 0.0886], ["Si", 0.1301, 0.371, 0.0384], ["Si", 0.3859, 0.1273, 0.0384], ["Si", 0.1319, 0.8686, 0.04], ["Si", 0.3772, 0.6251, 0.038], ["Si", 0.6248, 0.3833, 0.0477], ["Si", 0.8913, 0.1277, 0.0487], ["Si", 0.6305, 0.8767, 0.0432], ["Si", 0.8713, 0.6228, 0.0454], ["Si", 0.029, 0.2102, 0.9971], ["Si", 0.2415, 0.0144, 0.9974], ["Si", 0.9713, 0.765, 0.0013], ["Si", 0.2766, 0.4762, 0.9924], ["Si", 0.4947, 0.2865, 0.9994], ["Si", 0.7872, 0.9882, 0.0073], ["Si", 0.5323, 0.7318, 0.9981], ["Si", 0.7295, 0.5159, 0.0008], ["O", 0.8399, 0.2741, 0.7135], ["O", 0.2649, 0.3126, 0.5668], ["N", 0.7971, 0.3744, 0.5699], ["O", 0.3528, 0.7239, 0.7204], ["O", 0.1674, 0.0434, 0.6236], ["O", 0.8651, 0.8771, 0.4498], ["Nb", 0.6999, 0.4842, 0.6156], ["O", 0.9091, 0.4484, 0.4681], ["N", 0.3605, 0.2678, 0.7201], ["O", 0.7874, 0.7565, 0.9126], ["Nb", 0.9739, 0.8529, 0.6828], ["N", 0.4936, 0.585, 0.8062], ["N", 0.7983, 0.8802, 0.6848], ["O", 0.5011, 0.5511, 0.4828], ["O", 0.759, 0.2084, 0.8877], ["O", 0.4645, 0.5643, 0.8934], ["N", 0.4294, 0.9415, 0.4699], ["O", 0.7981, 0.434, 0.963], ["O", 0.7395, 0.9895, 0.8263], ["Nb", 0.917, 0.2774, 0.6152], ["N", 0.9304, 0.7328, 0.5327], ["N", 0.6339, 0.622, 0.9766], ["O", 0.1916, 0.2306, 0.4789], ["O", 0.6097, 0.71, 0.7413], ["Nb", 0.6241, 0.6801, 0.914], ["O", 0.6922, 0.5438, 0.8796], ["N", 0.1127, 0.9342, 0.7986], ["Nb", 0.9645, 0.7386, 0.8848], ["O", 0.2093, 0.5138, 0.9468], ["Nb", 0.4404, 0.3654, 0.6715], ["O", 0.9784, 0.2296, 0.5546], ["Nb", 0.7082, 0.3788, 0.7466], ["O", 0.589, 0.8131, 0.871], ["N", 0.1261, 0.1035, 0.9778], ["Nb", 0.3254, 0.2166, 0.8429], ["O", 0.2852, 0.3771, 0.8181], ["O", 0.9895, 0.7468, 0.7275], ["N", 0.3683, 0.2117, 0.6388], ["O", 0.1268, 0.7958, 0.8847], ["O", 0.3006, 0.9596, 0.9509], ["Nb", 0.578, 0.6626, 0.5206], ["O", 0.4069, 0.8902, 0.7871], ["O", 0.6846, 0.3846, 0.8077], ["N", 0.4738, 0.796, 0.5467], ["O", 0.4888, 0.3161, 0.8601], ["O", 0.0345, 0.0245, 0.4806], ["Y", 0.7028, 0.167, 0.555], ["N", 0.9756, 0.8627, 0.6146], ["Nb", 0.9243, 0.9412, 0.823], ["Nb", 0.8531, 0.8517, 0.5694], ["Nb", 0.3927, 0.206, 0.5739], ["N", 0.517, 0.8506, 0.663], ["O", 0.0844, 0.442, 0.7544], ["Nb", 0.9117, 0.3717, 0.524], ["O", 0.0741, 0.5249, 0.6755], ["N", 0.5043, 0.7968, 0.9487], ["Y", 0.7893, 0.0748, 0.7218], ["N", 0.2237, 0.1669, 0.7906], ["Nb", 0.4656, 0.5847, 0.7477], ["O", 0.5414, 0.0347, 0.8966], ["Nb", 0.3468, 0.8911, 0.516], ["Nb", 0.2092, 0.1603, 0.6634], ["Nb", 0.0748, 0.6455, 0.5249], ["Nb", 0.4256, 0.9123, 0.904], ["Y", 0.1674, 0.4703, 0.6124], ["O", 0.3843, 0.3754, 0.9815], ["N", 0.8385, 0.4972, 0.7358], ["Nb", 0.2702, 0.859, 0.8227], ["O", 0.0089, 0.0115, 0.7013], ["Y", 0.1306, 0.1161, 0.5285], ["O", 0.3668, 0.376, 0.4512], ["Nb", 0.527, 0.8852, 0.6011], ["Y", 0.605, 0.8402, 0.7979], ["Y", 0.6437, 0.1874, 0.8285], ["Y", 0.1387, 0.0338, 0.9074], ["Nb", 0.1518, 0.8439, 0.6028], ["O", 0.1688, 0.9104, 0.5469], ["N", 0.2665, 0.0092, 0.7096], ["O", 0.6155, 0.1135, 0.4557], ["N", 0.3009, 0.9946, 0.8631], ["O", 0.3351, 0.0672, 0.5416], ["N", 0.0361, 0.4853, 0.5463], ["O", 0.9332, 0.0794, 0.7751], ["N", 0.5873, 0.3715, 0.635], ["N", 0.0964, 0.6147, 0.4599], ["O", 0.6485, 0.2, 0.7543], ["O", 0.1717, 0.6756, 0.5803], ["Nb", 0.1099, 0.0617, 0.7569], ["O", 0.0255, 0.5682, 0.8828], ["O", 0.8112, 0.1516, 0.6234], ["O", 0.6922, 0.8227, 0.5945], ["N", 0.5565, 0.4487, 0.7216], ["O", 0.3132, 0.498, 0.7424], ["O", 0.7003, 0.7277, 0.4826], ["O", 0.9537, 0.2684, 0.9546], ["O", 0.3561, 0.7696, 0.8702], ["O", 0.8187, 0.9968, 0.544], ["O", 0.4625, 0.1269, 0.8139], ["O", 0.3381, 0.8765, 0.6155], ["Y", 0.0049, 0.4842, 0.9451], ["O", 0.1125, 0.23, 0.7203], ["Nb", 0.5525, 0.4782, 0.8509], ["O", 0.2487, 0.7567, 0.4899], ["Nb", 0.7619, 0.2412, 0.9448], ["N", 0.7575, 0.0774, 0.9629], ["O", 0.6939, 0.6288, 0.6556], ["O", 0.863, 0.4272, 0.6455], ["O", 0.7812, 0.2474, 0.4915], ["N", 0.6366, 0.5739, 0.5654], ["Nb", 0.2323, 0.331, 0.7577], ["Nb", 0.9617, 0.4148, 0.7071], ["Nb", 0.6613, 0.774, 0.6869], ["O", 0.2177, 0.2145, 0.8879], ["O", 0.6213, 0.9623, 0.7419], ["O", 0.529, 0.2652, 0.5479], ["N", 0.0803, 0.2819, 0.6396], ["O", 0.5493, 0.0487, 0.5896], ["N", 0.9013, 0.77, 0.8286], ["N", 0.9466, 0.9631, 0.8813], ["Nb", 0.3214, 0.8576, 0.6811], ["O", 0.879, 0.8793, 0.9884], ["N", 0.1636, 0.7946, 0.6667], ["Y", 0.1562, 0.6355, 0.735], ["O", 0.9955, 0.6887, 0.9567], ["Y", 0.2453, 0.6031, 0.8714], ["Y", 0.4518, 0.0809, 0.748], ["Y", 0.7337, 0.9596, 0.9011], ["O", 0.2156, 0.6875, 0.807], ["O", 0.5907, 0.2695, 0.959], ["O", 0.3407, 0.4823, 0.6486]]}, "definitions": "The barrier for holes is the channel's valence edge less the insulator's, and that for electrons is the insulator's conduction edge less the channel's. By our own rule, the glass's valence edge passes over one filled level for every 20 anions, which in oxides usually puts it 0.2 to 0.7 eV under the highest, and with nitrogen can put it further. Its conduction edge passes over up to as many empty levels that are spread over fewer than ten atoms.", "notes_on_the_results": {"why_null": "Most of this design's stacks have no gap, so charge can cross their interfaces and pin the line-up. The mean barriers are left null, as are those of each stack with no gap."}, "run_times": ["r²SCAN and HSE06 on the channel's crystal in our DFT code (8 atoms): 26 s on 16 vCPUs (Intel Xeon).", "melt, quench and vibrations of the glass with PET-MAD, 6 runs (96 atoms): 1,464 to 1,773 s each on 4 vCPUs (AMD EPYC, Intel Xeon).", "r²SCAN relaxation of the glass in our DFT code, 6 runs (96 atoms): 224 to 1,170 s each on 16 vCPUs (AMD EPYC, Intel Xeon).", "levels of the glass in our DFT code, once with HSE06 and twice with dielectric-dependent PBE0, 6 runs (96 atoms): 189 to 603 s each on 16 vCPUs (AMD EPYC, Intel Xeon).", "melt and quench of the insulator on the channel with PET-MAD, 10 runs (218 atoms): 532 to 1,165 s each on 16 vCPUs (AMD EPYC, Intel Xeon).", "r²SCAN relaxation of the stack in our DFT code, 10 runs (218 atoms): 126 to 429 s each on 16 vCPUs (AMD EPYC, Intel Xeon)."]}